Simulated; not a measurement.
{"formula": "LiSrGaP2", "space_group": "C2/m", "property": "relaxed structure and formation energy", "method": {"name": "r²SCAN", "program": "dft", "known_error": "On compounds other than oxides and halides in our tests, it missed measured formation enthalpies by 0.06 eV per atom and volumes by 1.6% on average. Its competing phases and elements may have used any of our builds. Put on one zero, their energies agreed within 0.13 meV per atom in nine of ten, but about one magnetic run in fifty ended in another state."}, "notes": ["A learned potential took the relaxation's first steps, and DFT finished it. No distortion of lower symmetry was looked for, except any that an order of spins or orbitals brings, so the crystal may be unstable against one.", "The hull is built from a list of measured and predicted phases of these elements, in the same method. Most of those were relaxed by a learned potential and then loosely by DFT, which in a few left the potential's cell as it was.", "A label such as P1 counts that element's sites, in the structure's order."], "structure": {"cell": {"a": 13.013, "b": 4.015, "c": 9.755, "beta": 124.55}, "sites": [["Li", "4i", 0.1483, 0, 0.4273], ["Sr", "4i", 0.3106, 0, 0.8564], ["Ga", "4i", 0.4638, 0, 0.3161], ["P", "4i", 0.0612, 0, 0.8464], ["P", "4i", 0.3362, 0, 0.419]], "relaxed_in": "r²SCAN", "before_relaxation": {"source": "a calculated one from the Alexandria database", "space_group": "C2/m", "cell": {"a": 13.097, "b": 4.045, "c": 9.795, "beta": 124.68}, "sites": [["Li", "4i", 0.148, 0, 0.4268], ["Sr", "4i", 0.3087, 0, 0.8557], ["Ga", "4i", 0.4633, 0, 0.315], ["P", "4i", 0.0616, 0, 0.8484], ["P", "4i", 0.3354, 0, 0.4188]]}}, "values": {"formation_energy_eV_per_atom": -0.913, "energy_above_hull_meV_per_atom": 59, "cohesive_energy_eV_per_atom": 3.51, "band_gap_eV": 1.09, "gap_is_direct": false, "least_direct_gap_eV": 1.19, "density_g_per_cm3": 3.58, "volume_Å3_per_atom": 20.99, "magnetic_order": "none", "dimensions_of_bonding": 3, "is_polar": false, "nearest_neighbours_Å": {"Ga–P": 2.38, "Li–P": 2.44, "Sr–P": 3.01}, "neighbours": {"Li": "4 P (2 at 2.44, 1 at 2.49 and 1 at 2.51 Å) and 2 Ga at 2.83 Å [LiP₄ tetrahedron, angles 106 to 117°]", "Sr": "7 P (5 at 3.01 to 3.19 and 2 at 3.88 Å), 3 Li (1 at 3.46 and 2 at 3.70 Å) and 3 Ga (2 at 3.58 and 1 at 3.73 Å) [1 more P at 4.46 Å]", "Ga": "4 P (1 at 2.38, 1 at 2.41 and 2 at 2.46 Å) and 2 Li at 2.83 Å [GaP₄ tetrahedron, angles 98 to 114°]", "P1": "2 Ga at 2.46 Å, 1 Li at 2.51 Å and 5 Sr (2 at 3.12, 1 at 3.19 and 2 at 3.88 Å)", "P2": "2 Ga at 2.38 and 2.41 Å, 3 Li (2 at 2.44 and 1 at 2.49 Å) and 2 Sr at 3.01 Å"}, "shortest_distances_of_other_pairs_Å": {"Li–Li": 2.96, "Ga–Ga": 3.15}, "lowest_mixture_of_other_formulas": [{"formula": "Sr3Ga2P4", "space_group": "C2/c", "share_of_atoms": 0.6, "formation_energy_eV_per_atom": -1.054, "structure_is_from": "the Materials Project"}, {"formula": "Li3GaP2", "space_group": "Cmce", "share_of_atoms": 0.4, "formation_energy_eV_per_atom": -0.748, "structure_is_from": "our own calculations"}], "energy_above_that_mixture_meV_per_atom": 18}, "notes_on_the_results": {"notes": ["Through its 4 P, Li shares edges with 2 Li, 3 Sr and 2 Ga, and corners with 2 Li (Li–P–Li 110°), 5 Sr and 4 Ga. Through its 7 P, Sr shares faces with 3 Sr, edges with 3 Li, 4 Sr and 4 Ga, and corners with 5 Li, 4 Sr and 6 Ga. Through its 4 P, Ga shares edges with 2 Li, 4 Sr and 1 Ga, and corners with 4 Li, 6 Sr and 2 Ga (Ga–P–Ga 109°).", "The formation energy is relative to bcc Li, fcc Sr (ferromagnetic in r²SCAN, unlike the real metal; the moments lower that metal by about 8 meV per Sr atom), α-Ga and black P (measured enthalpies usually start from red P or else from white P, which lies higher).", "The crystal lies 59 meV per atom above another structure of this formula, one from our own calculations in space group P2_1/c. That structure has a formation energy of −0.972 eV per atom and 21.1 Å³ per atom, and is listed with 20 atoms in its primitive cell. On its own mesh of k-points, that structure's gap is 1.4 eV in r²SCAN.", "No moments survive from a start with parallel spins.", "The band gap is indirect, from Γ to the zone-boundary point k = (1, 0, 0). The least direct gap lies at a point near k = (0.77, 0, −0.13). Here k is in the reciprocal axes of the conventional cell.", "At its size, the gap in r²SCAN is typically 20 to 40% too narrow, by our tests, and can be under half the real one."]}, "run_times": {"relaxation_and_ground_state": ["The learned potential PET-MAD, first guess at the structure, which DFT may not use (10 atoms): 22 s on 4 vCPUs (AMD EPYC).", "r²SCAN single point, 2 runs (10 atoms): 11 s (48 k-points, spin-polarised) and 27 s (200 k-points) on 4 vCPUs (Intel Xeon).", "r²SCAN relaxation (10 atoms, 48 k-points, 5 steps): 13 s on 4 vCPUs (Intel Xeon).", "r²SCAN single point with band energies, 2 runs (10 atoms, 48 k-points): 16 s (bands at 31 k-points) and 17 s (bands at 89 k-points) on 4 vCPUs (Intel Xeon).", "Together these used 7.1 vCPU-minutes."]}}